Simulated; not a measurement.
{"formula": "OsPS", "space_group": "P2_1/c", "property": "Seebeck coefficient against doping and temperature", "of": {"carriers": "holes"}, "method": {"name": "Boltzmann equation at a constant relaxation time, on r²SCAN's bands with spin–orbit coupling", "program": "The DFT code and BoltzTraP2 26.3.1", "known_error": "In our tests on 18 doped crystals with gaps under 1 eV in r²SCAN, it missed 76 measured coefficients by 24 μV/K in the median, and nine in ten by under 100."}, "notes": ["BoltzTraP2 interpolated the bands from 416 k-points that symmetry leaves distinct, and misses further points near the edges by about 1 meV.", "Each mass is that of one parabolic band with as many holes and the same conductivity or Seebeck coefficient. Those are of the holes alone, and count the undoped crystal's own among them.", "The values without an axis are for grains of all orientations side by side. In so low a symmetry the axes are the conductivity's principal ones, which are found anew at each doping and temperature.", "While one sign of carrier conducts, the coefficient depends on how the relaxation time changes with energy, and not on its length. The second set of values has scattering in proportion to the density of states, which in doped crystals missed measurements by more, nearly always falling short, and sometimes had the wrong sign.", "Doping only moves the Fermi level in the static crystal's bands, which is crude at 10²¹ per cm³. Phonon drag and polarons are left out, and whether the crystal can be so doped or so heated isn't calculated."], "caution": "Some of these results are doubtful; see the notes after them.", "structure": {"cell": {"a": 5.775, "b": 5.779, "c": 5.84, "beta": 110.77}, "sites": [["Os", "4e", 0.2267, 0.0027, 0.2078], ["P", "4e", 0.3496, 0.1229, 0.626], ["S", "4e", 0.1632, 0.6225, 0.309]], "relaxed_in": "r²SCAN", "starting_structure": "a calculated one from the Materials Project"}, "values": {"net_doping_per_cm3": [1e+18, 1e+19, 1e+20, 1e+21], "seebeck_coefficient_microvolt_per_K": {"300 K": [641, 447, 279, 129], "600 K": [764, 566, 370, 180], "900 K": [304, 583, 403, 206]}, "seebeck_coefficient_with_scattering_by_density_of_states_microvolt_per_K": {"300 K": [452, 258, 91, 63], "600 K": [625, 430, 241, 113], "900 K": [31, 483, 322, 154]}, "seebeck_coefficient_by_axis_microvolt_per_K": {"best conducting": {"300 K": [626, 434, 274, 139], "600 K": [771, 573, 377, 189], "900 K": [136, 602, 412, 214]}, "second": {"300 K": [658, 463, 283, 114], "600 K": [753, 556, 359, 166], "900 K": [561, 563, 391, 193]}, "third": {"300 K": [642, 450, 288, 141], "600 K": [768, 571, 375, 181], "900 K": [74, 561, 404, 205]}}, "conductivity_over_relaxation_time_1e18_per_ohm_m_s": {"300 K": [0.026, 0.25, 2.3, 20], "600 K": [0.019, 0.19, 1.9, 17], "900 K": [0.038, 0.17, 1.6, 15]}, "conductivity_over_relaxation_time_by_axis_1e18_per_ohm_m_s": {"best conducting": {"300 K": [0.039, 0.38, 3.4, 28], "600 K": [0.028, 0.28, 2.8, 26], "900 K": [0.049, 0.26, 2.5, 24]}, "second": {"300 K": [0.03, 0.3, 2.9, 24], "600 K": [0.022, 0.22, 2.2, 20], "900 K": [0.048, 0.18, 1.8, 16]}, "third": {"300 K": [0.0085, 0.083, 0.76, 6.9], "600 K": [0.0066, 0.066, 0.65, 6.2], "900 K": [0.018, 0.059, 0.57, 5.4]}}, "undoped_seebeck_coefficient_microvolt_per_K": {"600 K": 31, "900 K": 15}, "undoped_seebeck_coefficient_with_scattering_by_density_of_states_microvolt_per_K": {"600 K": -299, "900 K": -222}, "undoped_seebeck_coefficient_by_axis_microvolt_per_K": {"best conducting": {"600 K": -220, "900 K": -185}, "second": {"600 K": 475, "900 K": 382}, "third": {"600 K": -173, "900 K": -174}}, "undoped_conductivity_over_relaxation_time_1e18_per_ohm_m_s": {"600 K": 0.00076, "900 K": 0.035}, "undoped_conductivity_over_relaxation_time_by_axis_1e18_per_ohm_m_s": {"best conducting": {"600 K": 0.0011, "900 K": 0.05}, "second": {"600 K": 0.0008, "900 K": 0.037}, "third": {"600 K": 0.00039, "900 K": 0.019}}, "undoped_carriers_of_each_sign_per_cm3": {"600 K": 2e+16, "900 K": 1.1e+18}, "fermi_level_below_the_valence_band_top_eV": {"300 K": [-0.1, -0.04, 0.02, 0.11], "600 K": [-0.3, -0.18, -0.06, 0.08], "900 K": [-0.48, -0.34, -0.16, 0.03]}, "conductivity_mass_in_electron_masses": {"300 K": [1.1, 1.1, 1.2, 1.4], "600 K": [1.5, 1.5, 1.5, 1.6], "900 K": [1.7, 1.7, 1.7, 1.9]}, "seebeck_mass_in_electron_masses": {"300 K": [3.1, 3.2, 4.0, 5.0], "600 K": [4.1, 4.1, 4.1, 4.0], "900 K": [3.6, 3.6, 3.6, 3.4]}, "highest_power_factor_over_relaxation_time_1e10_W_per_m_K2_s": {"300 K": 34, "600 K": 56, "900 K": 64}, "doping_at_that_power_factor_per_cm3": {"300 K": 7e+20, "600 K": 1e+21, "900 K": 1e+21}, "seebeck_coefficient_at_that_power_factor_microvolt_per_K": {"300 K": 151, "600 K": 180, "900 K": 206}, "gap_of_these_bands_eV": 0.97}, "ground_state": {"method": "r²SCAN", "program": "dft", "energy_above_hull_meV_per_atom": 74, "magnetic_order": "none"}, "notes_on_the_results": {"notes": ["The undoped crystal's own electrons and holes change the coefficient by 10 μV/K or more up to 10¹⁹ per cm³ at 900 K, and the second set's often at heavier doping and lower temperature too. Those values hang on the gap, and on giving electrons and holes the same relaxation time. r²SCAN usually makes a gap too narrow. HSE06 gives these bands a gap of 1.56 eV.", "The bands have a gap of 0.97 eV, against a gap of 1.07 eV without spin–orbit coupling.", "Within 0.3 eV of their top, the valence bands have maxima at the zone-boundary point k = (0, 0.5, 0.5) (one valley), at the zone-boundary point k = (0.5, 0, 0) (one valley, 0.07 eV lower), at the zone-boundary point k = (0, 0.5, 0) (one valley, 0.12 eV lower) and at the zone-boundary point k = (0, 0.5, 0.5) (one valley, 0.16 eV lower). Here k is in the reciprocal axes of the conventional cell. Valleys with a barrier of under 15 meV between them count as one.", "The undoped values hang on the gap, and the coefficient above all on the assumption that electrons and holes have the same relaxation time. At 600 and 900 K the two sets disagree even in its sign, so the bands alone don't settle it. At 600 K they hold only for a perfect crystal, since a real one's defects can outnumber so few carriers. At 300 K the gap is too wide for the sums to give them.", "The highest power factor is sought among the dopings of 10¹⁷ to 10²¹ per cm³ that give the coefficient the carriers' own sign, and leave the Fermi level within 0.5 eV of the gap. At 600 and 900 K it is still rising at one of those limits.", "The remaining notes are on the crystal's structure and ground state.", "The crystal lies 74 meV per atom above another structure of this formula, one from our own calculations in space group P2_1/c too but with its atoms arranged differently.", "At its size, the gap in r²SCAN is typically 20 to 40% too narrow, by our tests, and can be under half the real one."]}, "run_times": {"this_property": ["r²SCAN+SOC single point with band energies, 3 runs (12 atoms, 48 k-points): from 17 s (bands at 80 k-points) to 46 s (bands at 298 k-points) on 16 vCPUs (AMD EPYC), summing to 84 s.", "BoltzTraP2, band interpolation and Boltzmann transport (12 atoms, 7 bands, 416 irreducible k-points): 5 s on 4 vCPUs (AMD EPYC).", "BoltzTraP2, band interpolation and search for valleys (12 atoms, 7 bands, 416 irreducible k-points): 4 s on 4 vCPUs (AMD EPYC).", "Together these used 23 vCPU-minutes."]}}